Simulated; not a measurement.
{"formula": "FeF2", "space_group": "Pbca", "property": "refractive index and optical absorption", "method": {"name": "r²SCAN+U by independent particles, moved to HSE06's gap, without excitons, local fields, phonons or spin–orbit coupling", "program": "dft", "known_error": "We have no test on magnets, and in our tests on 54 other crystals with direct gaps over 1.2 eV, it missed the refractive index measured below the gap by 3% on average."}, "notes": ["In a magnet one shift for all transitions is crude, and those within an ion's own shell, which colour many such crystals, are missing.", "The onsets share the error of HSE06's gap. In our tests on 44 magnetic insulators of 3d metals, HSE06 missed the measured gap, mostly an edge of absorption, by 0.7 eV on average, and was usually too wide.", "The remaining notes are on the crystal's structure and ground state.", "In our tests on five chlorides and bromides, the gap in r²SCAN with a U was up to 1.5 eV too narrow. We have tested no fluoride, whose gap may be several eV too narrow.", "r²SCAN+U can choose the wrong magnetic order, or give one to a crystal that really has none.", "With a U, an order of the d orbitals can distort a crystal far more than it really does."], "caution": "Some of these results are doubtful; see the notes after them.", "values": {"refractive_index_at_long_wavelengths": 1.58, "electronic_permittivity": 2.5, "refractive_index_at_589_nm": 1.59, "refractive_index_at_589_nm_by_polarisation": {"along a": 1.6, "along b": 1.59, "along c": 1.6}, "birefringence_at_long_wavelengths": 0.007, "birefringence_at_589_nm": 0.007, "abbe_number": 59, "onset_of_direct_absorption_at_1_per_μm_eV": 4.35, "onset_above_band_gap_eV": 0.63, "onset_of_direct_absorption_at_10_per_μm_eV": 6.52, "direct_absorption_at_589_nm_per_μm": 0, "efficiency_of_an_ideal_solar_cell_0.5_μm_thick_by_direct_absorption_percent": 0.0}, "measured": ["Measured on FeF2 (P42/mnm): refractive index 1.524 (at 589 nm, greatest principal value).", "Measured on FeF2 (tetragonal, P42/mnm): refractive index 1.514 (single crystal, at 589 nm, in the basal plane, 298 K).", "Measured on FeF2 (tetragonal, P42/mnm): refractive index 1.524 (single crystal, at 589 nm, along c, 298 K).", "Measured on FeF2 (P42/mnm): refractive index 1.514 (at 589 nm, middle principal value)."], "structure": {"cell": {"a": 5.074, "b": 5.201, "c": 5.132}, "sites": [["Fe", "4a", 0, 0, 0], ["F", "8c", 0.1676, 0.1555, 0.3479]], "relaxed_in": "r²SCAN+U (U = 2.5 eV on Fe)", "starting_structure": "a calculated one from the Alexandria database"}, "ground_state": {"method": "r²SCAN+U", "program": "dft", "energy_above_hull_meV_per_atom": 29, "magnetic_order": "antiferromagnetic"}, "notes_on_the_results": {"notes": ["Every transition is moved up by 0.74 eV, which makes the least direct gap 3.71 eV, as in HSE06. That is also its band gap.", "The transition across r²SCAN+U's least direct gap, at Γ, is forbidden or nearly so: its Kane energy 2|p|²/m is under 0.01 eV. No transition at that point up to 3.0 eV higher has a mean Kane energy of 1 eV.", "Direct absorption that is under 1 per μm, but can still matter in a thick piece, begins at the least direct gap of 3.71 eV.", "Some polarisation reaches 1 per μm at 4.33 eV, but from 5.28 to 5.76 eV none does, and only at 6.03 eV do they all. By axis, it is first reached at 5.96 eV along a, 4.34 eV along b and 4.33 eV along c. In between, the strongest absorption falls back to 0.28 per μm, at 4.80 eV.", "Up to 11 eV, the mean ε₂, smoothed by 0.1 eV, has a peak of 0.84 at 7.3 eV.", "A weaker band lies below the main absorption, and the onset at 1 per μm may be either's.", "The remaining notes are on the crystal's structure and ground state.", "The crystal's relaxation began in space group Pa-3 with 12 atoms in the primitive cell, and didn't keep that symmetry.", "The crystal lies 29 meV per atom above another structure of this formula, a measured one (COD 9007536) in space group P4_2/mnm."]}, "run_times": {"this_property": ["HSE06 single point with band energies (12 atoms, 54 k-points, bands at 6 k-points, spin-polarised): 59 s on 16 vCPUs (Intel Xeon).", "r²SCAN+U single point with independent-particle optics (12 atoms, 250 k-points, 112 bands, k·p interpolation between the k-points, spin-polarised): 57 s on 16 vCPUs (Intel Xeon).", "r²SCAN+U single point with independent-particle optics (12 atoms, 250 k-points, 1 k-point for the optics, 39 empty bands, spin-polarised): 54 s on 16 vCPUs (Intel Xeon).", "Together these used 45 vCPU-minutes."]}}